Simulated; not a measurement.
{"formula": "Y2CoPt3Si4", "space_group": "P-4m2", "property": "magnetic ground state among collinear orders", "method": {"name": "r²SCAN", "program": "dft", "known_error": "On metals of V to Ni other than oxides and halides in our tests, it told rightly whether a magnet has a net moment or is an antiferromagnet in 82 of 96, made strong magnets' net moments 14% too large on average, and gave moments to 13 of 22 that have no magnetic order. Its competing phases and elements may have used any of our builds. Put on one zero, their energies agreed within 0.13 meV per atom in nine of ten, but about one magnetic run in fifty ended in another state."}, "notes": ["The moments are spins alone, and a site's is that within a sphere whose radius is about 0.4 of its atom's shortest bond.", "The values with spin–orbit coupling rest on a further run, with no atom moved and the spins started along c. All the others leave it out.", "Plain r²SCAN's moments in the antiferromagnetic metals that we tested were about right where the measured ones are large, but 1 to 2 μB too high where those are about 2 μB or less. Plain r²SCAN also gives moments, small or large, to many metals that have no magnetic order."], "caution": "Some of these results are doubtful; see the notes after them.", "structure": {"cell": {"a": 4.1, "c": 9.901}, "sites": [["Y", "2g", 0, 0.5, 0.2455], ["Co", "1a", 0, 0, 0], ["Pt", "1b", 0.5, 0.5, 0], ["Pt", "2g", 0, 0.5, 0.6288], ["Si", "1c", 0.5, 0.5, 0.5], ["Si", "1d", 0, 0, 0.5], ["Si", "2g", 0, 0.5, 0.8731]], "relaxed_in": "r²SCAN", "starting_structure": "a calculated one from the Alexandria database"}, "values": {"magnetic_order": "antiferromagnetic", "kind_of_order_is_decided_in_this_method": true, "net_moment_μB_per_formula_unit": 0.0, "site_moments_μB": {"Co": [1.27, -1.27]}, "with_spin_orbit": {"sizes_of_spin_moments_μB": {"Co": 1.26}}, "without_it_on_the_same_k_points": {"sizes_of_spin_moments_μB": {"Co": 1.26}}, "list_of_orders": [{"order": "the ground state's order (spins opposed in all of the Co–Co pairs at 4.10 Å and none at 9.89 Å)", "energy_meV_per_magnetic_atom": -33}, {"order": "spins opposed in all of the Co–Co pairs at 4.10 Å and all at 9.89 Å", "energy_meV_per_magnetic_atom": -25}, {"order": "spins opposed in all of the Co–Co pairs at 4.10 Å and half at 9.89 Å", "energy_meV_per_magnetic_atom": -18.4}, {"order": "parallel spins", "energy_meV_per_magnetic_atom": 0}]}, "ground_state": {"method": "r²SCAN", "program": "dft", "energy_above_hull_meV_per_atom": 0}, "notes_on_the_results": {"notes": ["By their coarse meshes of k-points, the list's energies can be several meV off.", "Spins are opposed in all of the Co–Co pairs at 4.10 Å and in none at 5.80 Å. The spins form alternating (110) layers, 2.9 Å apart.", "This is the lowest state found from eight collinear starts. The list's distances and energies, per Co, are from rougher runs with fewer k-points, on the structure relaxed from parallel spins. With the two compared states relaxed and with the full k-points, this state lies 40 meV per Co below parallel spins. The list leaves out further states, from +4.6 up."]}}